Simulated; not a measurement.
{"formula": "MgRh4Zn5", "space_group": "C2/m", "property": "relaxed structure and formation energy", "method": {"name": "r²SCAN", "program": "dft", "known_error": "On alloys and other crystals with few anions or none in our tests, it missed measured formation enthalpies by 0.05 eV per atom and volumes by 1.5% on average. Its competing phases and elements may have used any of our builds. Put on one zero, their energies agreed within 0.13 meV per atom in nine of ten, but about one magnetic run in fifty ended in another state."}, "notes": ["A learned potential took the relaxation's first steps, and DFT finished it. No distortion of lower symmetry was looked for, except any that an order of spins or orbitals brings, so the crystal may be unstable against one.", "The hull is built from a list of measured and predicted phases of these elements, in the same method. Most of those were relaxed by a learned potential and then loosely by DFT, which in a few left the potential's cell as it was.", "In our tests the cohesive energies of 22 transition metals missed by 0.4 eV per atom on average, and a compound carries its elements' errors in proportion.", "The states at the Fermi level are averaged over about 0.1 eV.", "A label such as Rh1 counts that element's sites, in the structure's order.", "The formation energy is relative to hcp Mg, fcc Rh and hcp Zn.", "Our list of phases has no other structure of this formula, so none was compared."], "values": {"formation_energy_eV_per_atom": -0.449, "energy_above_hull_meV_per_atom": 18, "cohesive_energy_eV_per_atom": 3.53, "band_gap_eV": 0.0, "states_at_fermi_level_per_eV_per_atom": 0.19, "unenhanced_sommerfeld_coefficient_mJ_per_K2_per_mol_of_atoms": 0.44, "density_g_per_cm3": 9.29, "volume_Å3_per_atom": 13.64, "magnetic_order": "none", "dimensions_of_bonding": 3, "is_polar": false, "nearest_neighbours_Å": {"Rh–Zn": 2.53, "Mg–Zn": 2.61}, "neighbours": {"Mg": "8 Zn (2 at 2.61, 4 at 2.93 and 2 at 3.08 Å) and 6 Rh (2 at 2.64 and 4 at 2.65 Å)", "Rh1": "8 Zn (7 at 2.54 to 2.62 and 1 at 3.06 Å), 1 Mg at 2.64 Å and 5 Rh (2 at 2.94, 1 at 2.98 and 2 at 3.14 Å)", "Rh2": "8 Zn at 2.53 to 2.88 Å, 2 Mg at 2.65 Å and 4 Rh (1 at 2.98, 2 at 3.14 and 1 at 3.19 Å)", "Zn1": "2 Mg at 2.61 Å, 6 Zn (2 at 2.68 and 4 at 2.69 Å) and 6 Rh (4 at 2.88 and 2 at 3.06 Å)", "Zn2": "7 Rh at 2.59 to 2.63 Å, 4 Zn (1 at 2.68, 1 at 2.88 and 2 at 2.90 Å) and 1 Mg at 3.08 Å", "Zn3": "6 Rh at 2.53 to 2.63 Å, 3 Zn (2 at 2.69 and 1 at 2.88 Å) and 2 Mg at 2.93 Å"}, "lowest_mixture_of_other_formulas": [{"formula": "MgRh5Zn6", "space_group": "Immm", "share_of_atoms": 0.933, "formation_energy_eV_per_atom": -0.472, "structure_is_from": "Alexandria"}, {"formula": "Mg2RhZn3", "space_group": "R-3m", "share_of_atoms": 0.067, "formation_energy_eV_per_atom": -0.399, "structure_is_from": "Alexandria"}], "energy_above_that_mixture_meV_per_atom": 18}, "structure": {"cell": {"a": 12.888, "b": 4.236, "c": 5.217, "beta": 106.73}, "sites": [["Mg", "2a", 0, 0, 0], ["Rh", "4i", 0.2024, 0, 0.3061], ["Rh", "4i", 0.4038, 0, 0.1356], ["Zn", "2c", 0, 0, 0.5], ["Zn", "4i", 0.2054, 0, 0.8109], ["Zn", "4i", 0.3953, 0, 0.6255]], "relaxed_in": "r²SCAN", "before_relaxation": {"source": "a calculated one from the Alexandria database", "space_group": "C2/m", "cell": {"a": 13.09, "b": 4.281, "c": 5.28, "beta": 106.98}, "sites": [["Mg", "2a", 0, 0, 0], ["Rh", "4i", 0.2028, 0, 0.305], ["Rh", "4i", 0.4042, 0, 0.136], ["Zn", "2c", 0, 0, 0.5], ["Zn", "4i", 0.2051, 0, 0.8099], ["Zn", "4i", 0.3951, 0, 0.6258]]}}, "notes_on_the_results": {"notes": ["The relaxed crystal is itself among the listed phases, one from Alexandria.", "No lower state came from starting with parallel spins.", "Its electrons could fill whole bands, but these overlap the next by at least 1.68 eV."]}, "run_times": {"relaxation_and_ground_state": ["The learned potential PET-MAD, first guess at the structure, which DFT may not use (10 atoms): 13 s on 4 vCPUs (AMD EPYC).", "r²SCAN single point, 2 runs (10 atoms): 13 s (243 k-points, light settings) and 16 s (72 k-points, spin-polarised) on 4 vCPUs.", "r²SCAN single point, 3 runs (10 atoms): from 8 s (243 k-points, spin-polarised, light settings) to 10 s (768 k-points) on 16 vCPUs (AMD EPYC), summing to 26 s.", "r²SCAN relaxation, 2 runs (10 atoms): 11 s (315 k-points, 5 steps) and 25 s (768 k-points, 4 steps) on 16 vCPUs (AMD EPYC).", "r²SCAN single point with band energies (10 atoms, 360 k-points, bands at 432 k-points): 16 s on 16 vCPUs (AMD EPYC).", "Together these used 24 vCPU-minutes."]}}